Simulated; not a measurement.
{"formula": "Sm3Ir4Sn13", "space_group": "Pm-3n", "property": "Mössbauer parameters", "of": {"nucleus": "193Ir"}, "method": {"name": "r²SCAN", "program": "our DFT code", "known_error": "These runs use's own PAW data, which differ from the ground state's."}, "notes": ["Spin–orbit coupling is left out, which can move the gradients at and beside Ir and Sn. In our tests it moved some heavy elements' by next to nothing, and Bi's in Bi₂Se₃ by over half.", "The remaining notes are on the crystal's structure and ground state.", "Sm is calculated as trivalent, with its 4f electrons held in the core, so their moment and levels are left out. Its PAW file is pslibrary's, regenerated with an added f projector that was set by agreement with VASP.", "The ground state's values with spin–orbit coupling are our DFT code's without it, plus the changes that VASP finds in r²SCAN, since our DFT code can't add it with our PAW files that hold 4f electrons in the core."], "values": {"sites": {"Ir": {"isomer_shift_mm_per_s": -0.59, "quadrupole_splitting_mm_per_s": 0.52, "Vzz_1e21_V_per_m2": 3.36, "asymmetry": 0, "Vzz_axis": "along ⟨111⟩"}}}, "structure": {"cell": {"a": 9.728}, "sites": [["Sm", "6c", 0.25, 0, 0.5], ["Ir", "8e", 0.25, 0.25, 0.25], ["Sn", "2a", 0, 0, 0], ["Sn", "24k", 0, 0.1519, 0.3071]], "relaxed_in": "r²SCAN", "starting_structure": "a calculated one from the Materials Project"}, "ground_state": {"method": "r²SCAN", "program": "our DFT code", "energy_above_hull_meV_per_atom": 0, "magnetic_order_without_4f_moments": "none"}, "notes_on_the_results": {"notes": ["The parameters are for atoms at rest. Velocities are for the γ ray of 73 keV. The splitting has the sign of eQVzz, for the ground level's tabulated quadrupole moment Q of +751 mb (Stone, IAEA, INDC(NDS)-0833, 2021).", "By Löwdin's projections in our DFT code, Ir's d orbitals hold 8.20 electrons, and dxy + dx²−y² − (dxz + dyz)/2 − dz² is +0.07, with z along the axis of Vzz. These counts move charge from anions to cations, so they compare only between sites with like neighbours, and to about 0.03 electron. A positive imbalance makes Vzz more positive, but uneven p orbitals, which aren't counted, often outweigh it.", "The isomer shift is against Ir metal, from the density at the nucleus by a straight line that is fitted to the measured shifts of 7 sites. So few sites make the known error itself unsure, and five of them are complex ions, which we calculated in salts of our own choice. Any hyperfine field from the 4f moments of Sm is left out."]}, "run_times": {"this_property": ["Our DFT code, r²SCAN single point with electric field gradients (40 atoms, 108 k-points): 1.8 min on 4 vCPUs (Intel Xeon).", "Our DFT code, r²SCAN single point with electric field gradients on a coarser k-mesh as a check (40 atoms, 54 k-points): 2.2 min on 4 vCPUs (Intel Xeon).", "Our DFT code, r²SCAN single point (40 atoms, 5×5×5 k-mesh): 49 s on 16 vCPUs (Intel Xeon).", "Together these used 29 vCPU-minutes."]}}